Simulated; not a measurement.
{"formula": "KBaPdF6", "space_group": "Cm", "property": "refractive index and optical absorption", "method": {"name": "r²SCAN by independent particles, moved to HSE06's gap, without excitons, local fields, phonons or spin–orbit coupling", "program": "dft", "known_error": "We have no test on magnets, and in our tests on 54 other crystals with direct gaps over 1.2 eV, it missed the refractive index measured below the gap by 3% on average."}, "notes": ["The onsets share the error of HSE06's gap. In our one test on a magnet of a 4d or 5d metal HSE06's gap was about 2 eV wider than the measured one, and in 44 magnetic insulators of 3d metals it missed by 0.7 eV on average.", "The remaining notes are on the crystal's structure and ground state.", "r²SCAN can choose the wrong magnetic order, or give one to a crystal that really has none."], "caution": "Some of these results are doubtful; see the notes after them.", "values": {"refractive_index_at_long_wavelengths": 1.66, "electronic_permittivity": 2.74, "refractive_index_at_589_nm": 1.69, "refractive_index_at_589_nm_by_polarisation": {"at 17° from c": 1.63, "along b": 1.71, "at 17° from a": 1.71}, "birefringence_at_long_wavelengths": 0.067, "birefringence_at_589_nm": 0.079, "abbe_number": 28, "onset_of_direct_absorption_at_1_per_μm_eV": 3.42, "onset_above_band_gap_eV": 0.52, "onset_of_direct_absorption_at_10_per_μm_eV": 3.45, "direct_absorption_at_589_nm_per_μm": 0, "efficiency_of_an_ideal_solar_cell_0.5_μm_thick_by_direct_absorption_percent": 1.6}, "structure": {"cell": {"a": 10.39, "b": 5.657, "c": 4.522, "beta": 90.24}, "sites": [["K", "2a", 0, 0, 0], ["Ba", "2a", 0.3383, 0, 0.4574], ["Pd", "2a", 0.6671, 0, 0.7391], ["F", "2a", 0.4805, 0, 0.9643], ["F", "2a", 0.8473, 0, 0.4971], ["F", "4b", 0.0882, 0.2503, 0.5003], ["F", "4b", 0.2479, 0.2441, 0.967]], "relaxed_in": "r²SCAN", "starting_structure": "a calculated one from the Alexandria database"}, "ground_state": {"method": "r²SCAN", "program": "dft", "energy_above_hull_meV_per_atom": 10, "magnetic_order": "antiferromagnetic"}, "notes_on_the_results": {"notes": ["Every transition is moved up by 1.74 eV, which makes the least direct gap 2.91 eV, as in HSE06. That is also its band gap, to within 0.02 eV.", "The transition across r²SCAN's least direct gap is forbidden or nearly so: its Kane energy 2|p|²/m is under 0.01 eV. No transition at that point up to 3.0 eV higher has a mean Kane energy of 1 eV.", "Direct absorption that is under 1 per μm, but can still matter in a thick piece, begins at the least direct gap of 2.91 eV.", "Some polarisation reaches 1 per μm at 3.41 eV, and each has done so by 4.15 eV. But they don't all reach it at once until 4.53 eV.", "Up to 10 eV, the mean ε₂, smoothed by 0.1 eV, has peaks of 0.57 at 3.5 eV, 0.14 at 4.9 eV, 3.7 at 6.1 eV and 4.1 at 7.6 eV.", "Sunlight (AM1.5G) offers 2.5 mA/cm² above the band gap of 2.90 eV, of which a film 500 nm thick on a mirror, with no reflection at its front, absorbs 0.7. With only the radiative loss of a perfect absorber with that gap, a film's efficiency would be 1.6%. That is as uncertain as the absorption near the edge.", "The shift exceeds the gap that it corrects, so the strength of the absorption near the edge is uncertain. Where that absorption is strong, the index is uncertain too, even at long wavelengths. In a magnet one shift for all transitions is crude, and those within an ion's own shell, which colour many such crystals, are missing.", "The remaining notes are on the crystal's structure and ground state.", "The crystal's relaxation began in space group P1 with 9 atoms in the primitive cell, and ended within 0.03 Å of the higher symmetry of space group Cm.", "Without a U, the gap in r²SCAN of a compound with moments on an open d shell can be several times too narrow."]}, "run_times": {"this_property": ["HSE06 single point with band energies (18 atoms, 36 k-points, bands at 8 k-points, spin-polarised): 1.9 min on 16 vCPUs (Intel Xeon).", "r²SCAN single point with independent-particle optics (18 atoms, 144 k-points, 156 bands, k·p interpolation between the k-points, spin-polarised): 3.3 min on 16 vCPUs (Intel Xeon).", "r²SCAN single point with independent-particle optics (18 atoms, 144 k-points, 1 k-point for the optics, 44 empty bands, spin-polarised): 2.7 min on 16 vCPUs (Intel Xeon).", "Together these used 2.1 vCPU-hours."]}}